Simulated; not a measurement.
{"formula": "Zr6NiC4", "space_group": "Cmcm", "property": "relaxed structure and formation energy", "method": {"name": "r²SCAN", "program": "dft", "known_error": "On alloys and other crystals with few anions or none in our tests, it missed measured formation enthalpies by 0.05 eV per atom and volumes by 1.5% on average. Its competing phases and elements may have used any of our builds. Put on one zero, their energies agreed within 0.13 meV per atom in nine of ten, but about one magnetic run in fifty ended in another state."}, "notes": ["A learned potential took the relaxation's first steps, and DFT finished it. No distortion of lower symmetry was looked for, except any that an order of spins or orbitals brings, so the crystal may be unstable against one.", "The hull is built from a list of measured and predicted phases of these elements, in the same method. Most of those were relaxed by a learned potential and then loosely by DFT, which in a few left the potential's cell as it was.", "In our tests the cohesive energies of 22 transition metals missed by 0.4 eV per atom on average, and a compound carries its elements' errors in proportion.", "The states at the Fermi level are averaged over about 0.1 eV.", "A label such as Zr1 counts that element's sites, in the structure's order.", "Our list of phases has no other structure of this formula, so none was compared."], "values": {"formation_energy_eV_per_atom": -0.856, "energy_above_hull_meV_per_atom": 11, "cohesive_energy_eV_per_atom": 7.15, "band_gap_eV": 0.0, "states_at_fermi_level_per_eV_per_atom": 0.29, "unenhanced_sommerfeld_coefficient_mJ_per_K2_per_mol_of_atoms": 0.69, "density_g_per_cm3": 6.67, "volume_Å3_per_atom": 14.81, "magnetic_order": "none", "dimensions_of_bonding": 3, "is_polar": false, "nearest_neighbours_Å": {"Zr–C": 2.26, "Zr–Ni": 2.53}, "neighbours": {"Zr1": "6 C at 2.38 Å and 12 Zr at 3.21 to 3.36 Å [ZrC₆ octahedron]", "Zr2": "2 C at 2.38 Å, 2 Ni at 2.53 Å and 10 Zr (4 at 3.31, 2 at 3.35 and 4 at 3.50 Å)", "Zr3": "5 C (1 at 2.29, 2 at 2.36 and 2 at 2.38 Å), 12 Zr at 3.24 to 3.50 Å and 1 Ni at 3.25 Å", "Zr4": "3 C (1 at 2.26 and 2 at 2.29 Å), 2 Ni at 2.73 Å and 10 Zr at 3.21 to 3.36 Å", "Ni": "8 Zr (2 at 2.53, 4 at 2.73 and 2 at 3.25 Å)", "C1 and C2": "6 Zr at 2.26 to 2.38 Å"}, "shortest_distances_of_other_pairs_Å": {"Ni–Ni": 3.35}, "lowest_mixture_of_other_formulas": [{"formula": "Zr6C5", "space_group": "C2/m", "share_of_atoms": 0.667, "formation_energy_eV_per_atom": -0.975, "structure_is_from": "Alexandria"}, {"formula": "ZrNi", "space_group": "Cmcm", "share_of_atoms": 0.182, "formation_energy_eV_per_atom": -0.456, "structure_is_from": "the Materials Project"}, {"formula": "Zr3C2", "space_group": "Fddd", "share_of_atoms": 0.151, "formation_energy_eV_per_atom": -0.885, "structure_is_from": "OQMD"}], "energy_above_that_mixture_meV_per_atom": 11}, "structure": {"cell": {"a": 3.348, "b": 11.097, "c": 17.533}, "sites": [["Zr", "4a", 0, 0, 0], ["Zr", "4c", 0, 0.1663, 0.25], ["Zr", "8f", 0, 0.2759, 0.5786], ["Zr", "8f", 0, 0.4579, 0.1542], ["Ni", "4c", 0, 0.8369, 0.25], ["C", "8f", 0, 0.0894, 0.1234], ["C", "8f", 0, 0.3612, 0.0405]], "relaxed_in": "r²SCAN", "before_relaxation": {"source": "a guess, made by putting other elements into a known structure and scaling its cell", "space_group": "Cmcm", "cell": {"a": 3.345, "b": 11.129, "c": 17.631}, "sites": [["Zr", "4a", 0, 0, 0], ["Zr", "4c", 0, 0.161, 0.25], ["Zr", "8f", 0, 0.2747, 0.578], ["Zr", "8f", 0, 0.4609, 0.1515], ["Ni", "4c", 0, 0.8397, 0.25], ["C", "8f", 0, 0.0916, 0.1233], ["C", "8f", 0, 0.3616, 0.0403]]}}, "notes_on_the_results": {"notes": ["Through its 2 to 6 C, each Zr shares edges with 0 to 12 Zr, and corners with 6 to 10 Zr (Zr–C–Zr 90 to 179°). That count leaves out Ni.", "The formation energy is relative to ω-Zr (lower in r²SCAN than its usual form), ferromagnetic fcc Ni and graphite.", "No lower state came from starting with parallel spins."]}, "run_times": {"relaxation_and_ground_state": ["The learned potential PET-OMat, first guess at the structure, which DFT may not use (22 atoms): 9 s on 4 vCPUs (AMD EPYC).", "r²SCAN single point, 2 runs (22 atoms): 23 s (96 k-points, light settings) and 28 s (40 k-points, spin-polarised) on 4 vCPUs (Intel Xeon).", "r²SCAN single point, 3 runs (22 atoms): from 10 s to 25 s (both of those: 96 k-points, spin-polarised, light settings) on 16 vCPUs, summing to 47 s.", "r²SCAN relaxation (22 atoms, 160 k-points, 5 steps): 14 s on 16 vCPUs (AMD EPYC).", "r²SCAN single point with band energies (22 atoms, 160 k-points, bands at 143 k-points): 37 s on 16 vCPUs (Intel Xeon).", "Together these used 30 vCPU-minutes."]}}